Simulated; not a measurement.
{"defect": "a dangling bond on Si, backed by two Si and one O", "passivant": "F", "place": "0.6 Å into the Si from interface 1, the upper (001) face of Si under Al₂O₃", "stack": "Al₂O₃ on Si(001)", "series": ["one dangling bond's passivants (at H114, a dangling bond on Si, backed by two Si and one O) in a stack of Al₂O₃ on Si(001), by the passivant", "F on the dangling bonds in a stack of Al₂O₃ on Si(001)"], "model": "The clean cell has 255 atoms and is 10.9 × 10.9 Å in the plane. It repeats 17 Å of Si and 15 Å of amorphous Al₂O₃, with no vacuum. The cell is a periodic stack of 17 Å of Si(001), at its own r²SCAN lattice in the plane, and 15 Å of amorphous Al₂O₃, of about 3.2 g/cm³. The channel's two faces have 24 Si–O and 4 Si–H bonds, and 2 Si–Si between their own atoms. The film has just enough oxygen to close every shell. The learned potentials NEP89 and PET-MAD melted the film and cooled it over about 110 ps, with restraints that kept the faces' chosen bonds, the layers and a small dipole, and kept it from crystallising. It was chosen from several such quenches for a clean gap and a weak field in the channel, in r²SCAN. r²SCAN made and undid 12 defects in it, to let it settle, and relaxed its atoms and its period. A real interface has many local structures, and this is only one model. The disorder of so small a cell leaves a built-in field of about 0.7 V/nm in the film, in HSE06, which shifts its levels with depth.", "method": "Plane-wave PAW DFT in our DFT code, with waves that fade out about a cutoff of 510 eV and end at 561, the one k-point (¼, ¼, ¼) and 0.01 eV of Gaussian smearing. The meta-GGA r²SCAN and the screened hybrid HSE06 each relaxed all the atoms, at a fixed lattice. The learned potential PET-MAD, which knows no charge, relaxed 12 starts of the bare defect and 40 with the passivant, and proposed their forms. Rough neutral single points, and then the relaxed states' orbitals, suggested which charges could be stable with the Fermi level between about -1.6 and 2.7 eV on HSE06's scale below. No charge past ±4 was tried, nor past ±2 in a cell that differs from the clean one only by an O atom or an added H. r²SCAN relaxed the likeliest forms, and any that were built by rule, with the charge +1, 0 or −1 when bare and 0 with the passivant. In each charge that the passivated one held, it also relaxed any new form among the lowest two that another learned potential found from those forms and 32 or more distortions. For the passivated defect that search had two rounds, whose starts and forms are counted together, repeats included. The second had more and other distortions, and handed up to twice as many forms to r²SCAN. HSE06 relaxed the lowest of them, and further starts. Each charge's lowest state was then solved again with a free spin and a search for lower electronic states. A charge counts only if it stays at the defect, and its periodic images are removed by this study's own solution of Komsa and Pasquarello's model for layered dielectrics. The single points are only of the charges that HSE06 holds. So small a cell can't show a shallow level. A layer's band edges are calculated apart, in the same functional on a k-mesh, and lined up by the potential at its inner atoms. They are the bulk material's, and lack a thin layer's confinement, though a monolayer's are those of the lone sheet. A crystal's have r²SCAN's shift from spin–orbit coupling, which nothing else has, and a glass's lie in the tails of its bands. No energy has vibrations or temperature.", "known_errors": "Against 10 measured activation energies of H₂'s reaction with dangling bonds and of the H's loss, with zero-point terms, HSE06 was 0.35 eV off on average (16% of their size). That missed our marks, but beat predicting no change between like cases. The others' mean misses were: HISS 0.36 eV (17%), r²SCAN 0.39 eV (18%). At the Si and Ge of a channel, its barriers counted from H₂ in the gas were on average 0.33 eV too low (21%), and its energies to free an H atom 0.48 eV too high (18%). Some of the measured barriers count from H₂ dissolved in the oxide, which could move that first error by 0.1 eV (6%) either way. Those are all in Si, SiGe, SiC or SiO₂, and no other material's, passivant's or step's energy was checked. r²SCAN's anharmonic X–H stretches were on average 2.6% from 12 measured ones, some of them on free surfaces. That failed our check, as it did no better between like cases than predicting no change. Against 10 measured levels of dangling bonds at Si and SiC under SiO₂, HSE06 was 0.58 eV off on average (28% of the gap). That failed our check, as it did no better between like cases than predicting no change. On Si its +1/0 levels were on average 0.31 eV too low (28%), and its 0/−1 levels 0.13 eV too high (12%). On SiC those of a C adatom over a second-layer C, which may not be the measured centre, were 2.01 eV too high (62%). Against 46 measured levels of main-group defects in bulk crystals, placed in the middle of such stacks' channels, HSE06 gave a value for 43, and was 0.13 eV off on average (7% of the gap). That missed our marks, but beat predicting no change between like cases. Against 24 measured levels of transition metals placed likewise, HSE06 was 0.18 eV off on average (13% of the gap). That passed our check. Against 9 measured levels in insulators, which are less surely assigned, HSE06 gave a value for 7, and was 0.54 eV off on average (8% of the insulator's calculated gap), mostly too low. That missed our marks, but beat predicting no change between like cases. Against 36 measured valence offsets at insulators, HSE06 was 0.73 eV off on average (36% of their size), mostly too low. That missed our marks, but beat predicting no change between like cases. HSE06's isotropic hyperfine couplings were a median of 22% from 9 measured ones. That missed our marks, but beat predicting no change between like cases. This stack's HSE06 barrier for holes from Si into amorphous Al₂O₃, as a mean over its interfaces, is 0.44 eV (14%) under the median of 4 laboratories' measurements, which span 0.8 eV. This stack's HSE06 barrier for electrons from the valence edge of Si into amorphous Al₂O₃, as a mean over its interfaces, is 0.74 eV (22%) under the median of 2 laboratories' measurements. A 4×4 k-mesh moved r²SCAN's formation energies of seven defects by up to 0.03 eV (about 1%) in a stack on Si that is 12 Å wide, and a Si vacancy's by 0.18 eV (about 5%) in one of 11 Å. The search for forms had one round unless the method says two, and it can miss a lower one, above all in a glass. After one round, a harder search put some charge over 0.1 eV lower in r²SCAN in 18 of 70 random defects, by 0.55 eV on average (19% of those formation energies) and up to 1.3. After two, a third round did so in 8 of 50 others, by 0.47 eV on average (23% of those formation energies) and up to 1.0. A state with fewer than two unpaired electrons had our DFT code's light search for lower electronic states, and its standard one lowered none of 180 such states. In 139 defects, VASP's r²SCAN levels on the same structures differed by 0.02 eV on average (0.8% of the first layer's HSE06 gap). In 73 cases drawn at random, a wider search from another seed found a passivated form over 0.1 eV lower in r²SCAN for 21, by up to 3.44 eV (74% of its binding energy). In 69 cases, VASP's r²SCAN binding energy on the same structures differed by 0.03 eV on average (0.5%).", "notes": ["The stack was built round an H atom at this site, so a larger passivant may have less room than one that was there as the insulator grew.", "In each charge the search preferred forms in which the passivant stays as a cap on that atom. One with other bonds can be lower.", "The lone interstitial: In HSE06's charge +1 it brings the new bonds Si41–F256 and Si50–F256. In HSE06's charge −1 it brings the new bond Si26–F256.", "With the passivant: No other charge was run, as no form had an orbital at the defect that could take one in that range. This cell can't show a shallow level.", "The interstitial F that some binding energies count from isn't at the named place in every charge. In HSE06 its charge −1 lies 5.7 Å into the Si."], "conventions": "Edges, levels and orbitals count from each functional's own valence edge of Si, where that layer comes nearest to the bare defect, though a lone interstitial inside that layer counts from the edge at its own place. A built-in field makes that edge vary with depth, which moves any energy that changes the charge. A binding energy is what it takes to remove the passivant, and a reaction energy is negative where passivation gives energy off. An energy at an edge or at mid-gap has the Fermi level there in Si, and each defect in its lowest held charge. Atoms keep their numbers in the clean stack, added ones follow those, and z runs across the layers. Each near atom is at its periodic image nearest the defect, so a bond may cross the cell's edge. An IAO charge is an atom's charge in our DFT code's intrinsic atomic orbitals.", "band_edges_eV": {"HSE06": {"Si": {"valence": 0.0, "conduction": 1.13}, "amorphous Al₂O₃": {"valence": -2.19, "conduction": 3.25}}, "HISS": {"Si": {"valence": 0.0, "conduction": 1.41}, "amorphous Al₂O₃": {"valence": -2.62, "conduction": 3.89}}, "TASK": {"Si": {"valence": 0.0, "conduction": 1.0}, "amorphous Al₂O₃": {"valence": -1.85, "conduction": 4.27}}, "r²SCAN": {"Si": {"valence": 0.0, "conduction": 0.76}, "amorphous Al₂O₃": {"valence": -1.59, "conduction": 2.78}}, "G₀W₀ from HSE06, in the bulk crystal, on HSE06's scale, with no like correction to the defect's levels": {"known_error": "G₀W₀'s edges aren't shown to be better than the hybrids'. It has no vertex terms or vibrations, its gap of Si is 1.41 eV, or 26% over the 1.12 measured at room temperature, and a start from r²SCAN made seven crystals' gaps 6 to 15% narrower.", "Si": {"valence": -0.55, "conduction": 0.86}}}, "binding_energy_eV": {"against a free F atom": {"with both in charge 0": {"HSE06": 5.76, "HISS": 5.89, "r²SCAN": 5.91}, "at the valence edge": {"HSE06": 5.18, "HISS": 5.23, "r²SCAN": 5.58}, "at mid-gap": {"HSE06": 5.75, "HISS": 5.89, "r²SCAN": 5.91}, "at the conduction edge": {"HSE06": 5.58, "HISS": 5.77, "r²SCAN": 5.82}}, "against interstitial F, as found at one place 8.0 Å into the Si": {"at the valence edge, where HSE06 gives that the charge +1": {"HSE06": 2.02, "r²SCAN": 2.45}, "at mid-gap, where HSE06 gives that the charge +1": {"HSE06": 3.14, "r²SCAN": 3.16}, "at the conduction edge, where HSE06 gives that the charge −1": {"HSE06": 2.94, "r²SCAN": 3.07}}}, "reaction_energy_at_mid-gap_eV": {"exchanging atoms with F₂ molecules": {"HSE06": -4.97, "HISS": -5.25, "r²SCAN": -5.06}, "from HF, giving off 1/2 H₂": {"HSE06": -2.06, "HISS": -2.21, "r²SCAN": -2.24}}, "effect on the gap of Si": {"bare, it has a deep level in the gap; with the passivant, it is neutral across the gap": ["HSE06", "HISS", "r²SCAN"]}, "lowest_held_charges_as_the_Fermi_level_rises_through_that_gap": {"bare": {"HSE06": ["+1", "0", "−1"], "HISS": ["+1", "0", "−1"], "TASK": ["+1", "0", "−1"], "r²SCAN": ["+1", "0", "−1"]}, "passivated": {"HSE06": ["0"], "HISS": ["0"], "r²SCAN": ["0"]}}, "charge_transition_levels_eV": {"bare": {"+1/0": {"HSE06": 0.58, "HISS": 0.67, "TASK": 0.53, "r²SCAN": 0.33}, "0/−1": {"HSE06": 0.94, "HISS": 1.29, "TASK": 0.56, "r²SCAN": 0.66}}, "passivated": "No deep level was found."}, "agreement_of_the_functionals": {"spread_of_the_binding_energy_at_mid-gap": "0.16 eV, or 3% of HSE06's binding energy", "all_give_the_reaction_with_the_elements_one_sign": true, "all_give_one_effect_on_the_gap": true}, "bare_at_mid-gap_in_HSE06": [{"charge": "+1", "net_spin_moment_mu_B": 0, "atoms": [{"atom": "Si103", "bonds_angstrom": {"O106": 1.695, "O233": 1.805, "Si93": 2.407, "Si92": 2.445}, "bond_angles_degrees": [92.5, 100.1, 105.0, 108.9, 121.3, 126.6], "iao_charge": 0.97, "iao_charge_in_the_clean_stack": 0.66}, {"atom": "Al132", "bonds_angstrom": {"O164": 1.836, "O236": 1.847, "O198": 1.865, "O178": 1.933, "O186": 1.943}, "iao_charge": 1.31, "iao_charge_in_the_clean_stack": 1.29}, {"atom": "O201", "bonds_angstrom": {"Al254": 1.753, "Al148": 1.847}, "bond_angles_degrees": [99.2], "iao_charge": -0.89, "iao_charge_in_the_clean_stack": -0.88}], "new_bonds_angstrom": {"Si103–O233": 1.81, "O106–Al170": 2.11}, "broken_bonds_angstrom": {"Al132–O201": 2.49}, "largest_move_of_a_host_atom_angstrom": {"within 5 Å": 1.08, "beyond": 0.35}, "included_correction_for_periodic_images_eV": 0.05}], "passivated_in_HSE06": [{"charge": "0", "net_spin_moment_mu_B": 0, "atoms": [{"atom": "F256", "bonds_angstrom": {"Si103": 1.601}, "iao_charge": -0.52}, {"atom": "Si103", "bonds_angstrom": {"F256": 1.601, "O106": 1.645, "Si92": 2.314, "Si93": 2.332}, "bond_angles_degrees": [98.5, 106.4, 108.5, 111.6, 115.5, 116.0], "iao_charge": 1.11, "iao_charge_in_the_clean_stack": 0.66}], "new_bonds_angstrom": {"Si103–F256": 1.6}, "largest_move_of_a_host_atom_angstrom": {"within 5 Å": 0.13, "beyond": 0.05}, "included_correction_for_periodic_images_eV": 0.0, "near_atoms_angstrom": {"Si103": [0.5, 0.26, -0.57], "F256": [-0.5, -0.26, 0.57], "O106": [1.64, 1.22, 0.14], "Si92": [-1.03, 1.34, -1.92], "Si93": [1.66, -1.5, -1.57], "O233": [0.34, -1.05, 2.81], "O225": [0.27, 1.89, 2.53], "Al170": [1.12, 0.45, 2.98], "O111": [-1.56, 3.01, 0.69], "Si100": [-2.49, 2.46, -0.49], "Si104": [2.79, 2.41, -0.08], "Al137": [-1.42, 2.55, 2.35], "O238": [-2.64, -1.05, 2.55], "O105": [-3.59, 1.34, 0.02], "Si84": [-2.36, -0.16, -3.11], "Al219": [-1.21, -1.3, 3.5], "Si85": [0.28, -2.82, -2.94], "Si87": [0.37, 2.78, -3.04], "Si88": [3.1, -0.11, -2.87]}}], "run_times": ["r²SCAN relaxation in our DFT code, 39 runs (254 to 256 atoms): 63 to 702 s each on 16 vCPUs (AMD EPYC, AMD EPYC 9755, AMD EPYC 9R45, Intel Xeon, Intel Xeon 6975P-C, Intel Xeon Platinum 8259CL, Intel Xeon Platinum 8488C).", "search of the defect's forms with the learned potential PET-MAD, 5 runs (254 to 256 atoms): 257 to 630 s each on 16 vCPUs (AMD EPYC, Intel Xeon).", "r²SCAN single point with a search for lower states in our DFT code, 7 runs (254 to 256 atoms): 107 to 407 s each on 16 vCPUs (AMD EPYC, AMD EPYC 9755, Intel Xeon).", "r²SCAN rough single points on the proposed forms in our DFT code, 7 runs (254 to 256 atoms): 61 to 259 s each on 16 vCPUs (AMD EPYC, AMD EPYC 9755, Intel Xeon).", "HSE06 relaxation in our DFT code, 6 runs (255 to 256 atoms): 285 to 1,316 s each on 16 vCPUs (AMD EPYC, Intel Xeon, Intel Xeon 6975P-C).", "HSE06 single point with a search for lower states in our DFT code, 5 runs (255 to 256 atoms): 433 to 1,117 s each on 32 vCPUs (AMD EPYC, AMD EPYC 9755, Intel Xeon).", "HSE06 relaxation in our DFT code, 4 runs (254 atoms): 14 to 25 s each on one H200.", "HSE06 single point with a search for lower states in our DFT code, 3 runs (254 atoms): 30 to 33 s each on one H200.", "HISS single point with a search for lower states in our DFT code, 3 runs (254 atoms): 49 to 76 s each on one H200.", "HISS single point with a search for lower states in our DFT code, 2 runs (255 atoms): 512 to 1,212 s each on 32 vCPUs (AMD EPYC, AMD EPYC 9755).", "TASK single point with a search for lower states in our DFT code, 4 runs (254 to 255 atoms): 87 to 258 s each on 16 vCPUs (AMD EPYC, Intel Xeon).", "relaxations with a learned potential, and not DFT, 6 runs (255 to 256 atoms): 6 to 10 s each on one shared H100."]}